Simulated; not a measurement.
{"formula": "Fr2CrBr4", "space_group": "I4/mmm", "property": "plasma frequency and Fermi velocity", "method": {"name": "r²SCAN+U+rVV10 (U = 1 eV on Cr)", "program": "The DFT code and BoltzTraP2 26.3.1", "known_error": "In our tests on 28 metals, its plasma frequencies missed the measured ones by 13% in the median and were mostly too high, most of all in the magnets Fe and FeSn, at 1.7 and 2.6 times the measured."}, "notes": ["BoltzTraP2 interpolated the bands from 210 irreducible k-points. The sums over the Fermi surface are at 300 K, without spin–orbit coupling. The plasma frequency is Drude's, unscreened. All electrons are taken to have one mean free path λ, which isn't calculated. Correlations that make electrons heavier are left out.", "These figures depend on the U, and this method can leave a real Mott insulator metallic.", "These are the figures of the magnetic order that is given, and can change much with that order.", "The remaining notes are on the crystal's structure and ground state.", "Rough estimates, from structures that learned potentials relaxed, put some other structures of this formula higher, and DFT didn't calculate them.", "Nearly all the compounds of Fr from which the hull is built are copies of like elements' compounds, so a missing competing phase is likelier than usual.", "r²SCAN+U+rVV10 can choose the wrong magnetic order, or give one to a crystal that really has none."], "caution": "Some of these results are doubtful; see the notes after them.", "values": {"plasma_frequency_eV": 1.43, "rms_fermi_velocity_1e5_m_per_s": 5.37, "resistivity_times_mean_free_path_1e-16_ohm_m2": 132, "lowest_plasma_frequency_eV": 0.14, "highest_plasma_frequency_eV": 1.75, "resistivity_times_mean_free_path_along_best_axis_1e-16_ohm_m2": 88.7, "resistivity_times_mean_free_path_along_worst_axis_1e-16_ohm_m2": null, "spin_polarisation_of_current_percent": 100}, "structure": {"cell": {"a": 5.418, "c": 17.544}, "sites": [["Fr", "4e", 0, 0, 0.3573], ["Cr", "2a", 0, 0, 0], ["Br", "4c", 0, 0.5, 0], ["Br", "4e", 0, 0, 0.1475]], "relaxed_in": "r²SCAN+U+rVV10 (U = 1 eV on Cr)", "starting_structure": "a guess, made by putting other elements into another crystal's structure, with its cell estimated from like compounds, by learned potentials and a fit to DFT's volumes"}, "ground_state": {"method": "r²SCAN+U+rVV10", "program": "dft", "energy_above_hull_meV_per_atom": 17, "magnetic_order": "ferromagnetic", "kind_of_order_is_decided_in_this_method": false}, "notes_on_the_results": {"notes": ["The plasma frequency is 1.75 eV in the ab plane and 0.14 along c, with a root mean square of 1.43.", "The resistivity times λ is 88.7 × 10⁻¹⁶ Ω m² in the ab plane and 11000 along c, with a harmonic mean of 132. A product of over 999 isn't given as a value, since it is only rough, and the k-mesh's noise can make it far too low.", "The mean plasma frequency is 1.43 eV for the majority spin and 0.00 eV for the minority spin, which add in squares. In these sums the two spins have 0.10 and 0.00 states per eV and atom. With one relaxation time, the current's spin polarisation is 100%, in favour of the majority spin.", "A plasma frequency under 0.2 eV may be mostly the k-mesh's noise.", "The remaining notes are on the crystal's structure and ground state.", "The magnetic order is undecided, since the lowest states are too close to rank with confidence.", "The Cr ions lie on a symmetry axis and, by a rough count from the net moment, may have their d level partly filled, and no run started from a Jahn–Teller distortion that alternates from ion to ion. So r²SCAN+U+rVV10 could have missed a gap that needs such a distortion, or an order of the orbitals or charges.", "The crystal comes out as a metal with its U, which suits insulators: a U favours moments, and an order of charges or orbitals that would open a gap can be missed."]}, "run_times": {"this_property": ["r²SCAN+U+rVV10 single point with band energies, 5 runs (7 atoms, 392 k-points, spin-polarised): from 12 s (bands at 38 k-points) to 71 s (bands at 320 k-points) on 16 vCPUs, summing to 2.8 min.", "BoltzTraP2, band interpolation and Boltzmann transport, 3 runs (7 atoms, 2 bands): from 2 s (38 irreducible k-points) to 2 s (210 irreducible k-points) on 4 vCPUs (AMD EPYC), summing to 6 s.", "Together these used 45 vCPU-minutes."]}}